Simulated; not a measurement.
{"formula": "Na3CoCr3S8", "space_group": "R-3m", "property": "magnetic ground state among collinear orders", "method": {"name": "r²SCAN", "program": "dft", "known_error": "On metals of V to Ni other than oxides and halides in our tests, it told rightly whether a magnet has a net moment or is an antiferromagnet in 82 of 96, made strong magnets' net moments 14% too large on average, and gave moments to 13 of 22 that have no magnetic order. Its competing phases and elements may have used any of our builds. Put on one zero, their energies agreed within 0.13 meV per atom in nine of ten, but about one magnetic run in fifty ended in another state."}, "notes": ["The moments are spins alone, and a site's is that within a sphere whose radius is about 0.4 of its atom's shortest bond.", "A label such as S1 counts that element's sites, in the structure's order.", "The polarisation is averaged over about 0.1 eV.", "In our tests r²SCAN made most magnetic metals' net moments too large, a few by over half. A weak moment can be several times too large, and even a large one may not be real.", "Without a U, r²SCAN can turn an insulating sulfide or selenide with moments into a metal, as r²SCAN did GaV₄S₈ in our tests, though most such metals had no gap in HSE06 either."], "caution": "Some of these results are doubtful; see the notes after them.", "structure": {"cell": {"a": 6.924, "c": 19.934}, "sites": [["Na", "9d", 0.5, 0, 0.5], ["Co", "3a", 0, 0, 0], ["Cr", "9e", 0.5, 0, 0], ["S", "6c", 0, 0, 0.2665], ["S", "18h", 0.1606, 0.8394, 0.0641]], "relaxed_in": "r²SCAN", "starting_structure": "a calculated one from the Alexandria database"}, "values": {"magnetic_order": "ferromagnetic", "kind_of_order_is_decided_in_this_method": false, "net_moment_μB_per_formula_unit": 8.0, "magnetisation_T": 0.34, "site_moments_μB": {"Co": 0.07, "Cr": 2.72, "S1": -0.11, "S2": -0.12}, "spin_polarisation_at_fermi_level_percent": 96, "whole_band_gap_of_the_insulating_spin_eV": 1.52, "list_of_orders": [{"order": "parallel spins", "energy_meV_per_magnetic_atom": 0}, {"order": "spins opposed in none of the Cr–Cr pairs at 3.46 Å and 1/5 at 6.93 Å", "energy_meV_per_magnetic_atom": 0.8}, {"order": "spins opposed in none of the Cr–Cr pairs at 3.46 Å and 2/5 at 6.93 Å", "energy_meV_per_magnetic_atom": 2.0}, {"order": "spins opposed in 1/3 of the Cr–Cr pairs at 3.46 Å and 53% at 6.93 Å", "energy_meV_per_magnetic_atom": 14.5}]}, "ground_state": {"method": "r²SCAN", "program": "dft", "energy_above_hull_meV_per_atom": 59}, "notes_on_the_results": {"notes": ["By their coarse meshes of k-points, the list's energies can be several meV off.", "The magnetic order is undecided, since the lowest states are too close to rank with confidence. One of them has opposed spins and no net moment, and the values are for another.", "This is the lowest state found from 16 collinear starts. The list's distances and energies, per Cr, are from rougher runs with fewer k-points, on the structure relaxed from parallel spins. With the full k-points, and relaxed only where that promised a gain, the best other state of short period (spins opposed in none of the pairs at 3.46 Å and 2/5 at 6.93 Å) lies 2.8 meV per Cr higher. An order that turns over less often, as with two layers up and two down, or unevenly, as with one spin in four, lies closer to parallel spins, at +1.3 meV per Cr with the full k-points, but isn't counted as the best other state. The list leaves out further states, from +19.1 up.", "The ground state's Fermi level lies about 0.2 eV below a gap of about 1.3 eV, with 1 hole between them for every 15 atoms. It is a half-metal, with its gap in the minority spin."]}}